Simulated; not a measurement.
{"material": "amorphous SiO₂/largely crystalline HfO₂ with an oxide layer of 50% Ce and 50% Sr", "family": "dipole layers between amorphous silica and largely crystalline hafnia", "design": {"dopant": "Sr", "codopant": "Ce", "share": 50}, "added_cations_1e14_per_cm2": {"Ce": 3.63, "Sr": 3.63}, "method": "Learned potentials made this structure. NEP89 quenched the two films, and PET-MAD relaxed them, and then, with every mass set to 25 u, melted the middle of the stack at 5000 K, held it at 3200 K for 4.5 ps, cooled it to 1400 K in 9 ps and then to 100 K, and relaxed it. r²SCAN at 500 eV (PAW, Γ point, dipole correction) then relaxed it for up to 12 steps, towards 0.12 eV/Å. Atoms tagged 0 stayed where the potentials put them, and those tagged 2 moved as one body. The undoped stacks' and crystalline oxides' values were calculated beforehand in the DFT code, with the same PAW files. A threshold shift is the vacuum step of a blank, which is the same stack with a layer of HfO₂, less this stack's.", "check_against_measurements": "This method missed its check: for six elements, differences between mean shifts were 0.32 V off, where 0.25 was allowed and predicting no change gives 0.44. That supports a large change's direction, and not its size. The other quantities are unchecked. No measured shift was compared for Ce. Measured with Sr alone, in other stacks: the most negative of five caps of unknown dose (Kirsch et al., Applied Physics Letters, 2008), whose shifts were 0.25 to 0.6 V in size (Sivasubramani et al., VLSI Symposium 2007).", "limits": "There is no silicon channel, gate metal or fixed charge, and the layer was put at the interface by hand. The potentials have no explicit long-range electrostatics. PET-MAD's energies favour large dipoles more than r²SCAN's do, so it probably exaggerates differences between layers. The slab's free faces can set its gap. The melt's height is fixed by an assumed volume for each oxide, which the added thickness mostly repeats.", "note": "This is one small glass. Its step scatters from glass to glass by 0.6 to 1.2 V, depending on the layer, so only the mean of many is a prediction. A state's shares are as the DFT code divides it among the atoms, and another division would give other shares.", "zero_of_the_shifts": "The blank only adds HfO₂ to HfO₂, which should shift nothing, yet its vacuum step lies 0.26 ± 0.05 V from that of the stack with no layer, for an unknown cause. So the zero of these shifts is unsure by about that much, and those from the blank were mostly more negative than the measured ones.", "threshold_shift_of_all_cells_V": {"mean": -0.709, "standard_error": 0.071, "cells": 123, "mean_from_the_stack_with_no_layer": -0.44}, "r2SCAN": {"vacuum_step_hafnia_less_silica_eV": -1.415, "slab_gap_eV": 0.833, "highest_filled_state_shares": {"Si": 0.03, "O": 0.93, "Hf": 0.0, "Ce": 0.02, "Sr": 0.02}, "lowest_empty_state_shares": {"Si": 0.0, "O": 0.04, "Hf": 0.0, "Ce": 0.96, "Sr": 0.0}, "threshold_shift_V": -0.426, "largest_force_left_eV_per_angstrom": 0.098, "dopants": {"Ce": {"effective_coordination_number": 5.53, "oxygen_bond_angstrom": 2.261, "share_of_its_oxygens_on_Si": 0.38, "share_of_its_oxygens_on_Hf": 0.62}, "Sr": {"effective_coordination_number": 5.72, "oxygen_bond_angstrom": 2.523, "share_of_its_oxygens_on_Si": 0.95, "share_of_its_oxygens_on_Hf": 0.21}}, "Si_O_Si_bridges": 38, "oxygens_on_one_Si": 20, "O_O_bonds": 0}, "structure_from_the_learned_potentials": {"cell_angstrom": [10.5, 10.5, 29.0], "elements": "Si O O O O Si Si O O O Si O Si O O Si Si O Si Si O O O O O O O Si O O Si O O O O O O O Si O Si Si O O Si O Si O O O O Si O O O O Si O O O Si O O Si O O Si O O Si Si Si O O O O Hf O O Hf Hf O O O O O Hf O O O O O Hf O O O Hf O O O O O O Hf O O Hf Hf Hf O O O O O Hf O O Hf Hf Hf O O Hf O O Hf O O O O Hf Hf O O Hf O Hf O Hf Hf O Hf Hf O O O Ce O O O Sr Ce Ce Sr O Sr O Ce Sr O O O O O", "tags": "11111010010010001101010101001101001111001001101010010010000111100101101111211121121112111212112221221111212212122111111222222121212211222212222211111111111111111111", "positions_angstrom": [[9.76, 2.122, 16.586], [9.134, 10.362, 12.131], [2.976, 8.722, 10.55], [0.048, 6.41, 15.855], [0.668, 3.964, 12.059], [1.683, 9.349, 5.728], [9.207, 6.861, 9.457], [3.358, 4.165, 8.323], [4.925, 0.256, 5.485], [9.029, 7.867, 12.85], [9.61, 0.079, 5.912], [5.833, 0.377, 7.952], [3.542, 1.63, 11.244], [0.012, 7.313, 8.604], [5.95, 8.423, 5.156], [5.747, 9.278, 8.222], [7.997, 2.887, 9.716], [5.028, 1.204, 11.655], [7.364, 8.308, 6.0], [6.406, 1.91, 12.245], [2.105, 6.207, 7.571], [3.182, 3.104, 11.855], [8.967, 1.576, 5.734], [5.1, 9.163, 14.052], [4.511, 8.769, 7.276], [5.44, 8.671, 9.677], [7.072, 8.589, 7.583], [4.584, 9.181, 5.682], [7.555, 1.908, 10.983], [2.434, 0.497, 11.673], [1.116, 0.447, 8.033], [7.029, 1.105, 13.481], [8.209, 4.13, 6.424], [3.106, 8.949, 5.004], [0.458, 1.126, 16.233], [4.789, 7.216, 11.792], [6.977, 4.076, 9.658], [0.655, 8.802, 11.561], [8.014, 2.541, 6.656], [8.266, 6.064, 8.324], [0.89, 7.77, 16.111], [0.682, 6.831, 7.199], [0.907, 7.991, 6.121], [3.54, 9.69, 16.082], [9.462, 8.883, 11.682], [1.533, 2.036, 8.018], [4.856, 10.198, 15.26], [8.243, 2.182, 8.228], [1.461, 4.923, 9.809], [2.145, 10.183, 7.039], [6.48, 2.259, 6.248], [1.764, 9.741, 10.854], [10.131, 0.107, 7.469], [10.202, 5.732, 6.543], [6.179, 3.414, 12.717], [7.892, 6.78, 5.831], [8.597, 5.654, 6.775], [3.987, 2.076, 7.058], [8.492, 9.428, 5.592], [9.702, 5.801, 10.641], [2.161, 3.85, 12.911], [3.801, 6.418, 9.597], [9.619, 3.26, 10.114], [5.31, 1.259, 6.689], [0.48, 10.253, 5.034], [3.53, 1.87, 9.637], [3.064, 2.584, 8.256], [1.162, 10.37, 9.515], [8.804, 8.205, 10.272], [2.675, 5.5, 8.891], [4.272, 7.803, 10.397], [0.108, 4.437, 10.58], [4.064, 3.411, 16.67], [0.246, 2.562, 20.165], [1.905, 9.311, 22.182], [9.168, 5.255, 18.228], [9.069, 5.084, 15.944], [5.159, 7.879, 17.537], [8.903, 9.311, 22.18], [5.91, 6.243, 16.48], [1.838, 6.715, 19.772], [3.655, 8.984, 23.994], [0.01, 7.759, 19.571], [5.578, 9.774, 18.92], [1.781, 10.443, 18.393], [1.9, 1.338, 21.98], [9.037, 1.174, 19.851], [6.332, 2.235, 18.216], [1.895, 2.754, 18.183], [5.404, 4.059, 22.18], [3.791, 2.698, 19.96], [8.905, 4.063, 22.184], [3.592, 4.109, 18.552], [7.191, 0.61, 20.396], [3.654, 1.292, 23.935], [0.153, 6.544, 23.945], [3.656, 10.424, 22.464], [7.133, 5.471, 20.395], [7.154, 6.543, 23.94], [1.905, 4.062, 22.179], [0.168, 5.322, 20.354], [7.508, 7.748, 19.166], [3.585, 5.466, 20.303], [5.314, 1.188, 19.681], [0.157, 3.733, 23.994], [3.995, 0.982, 17.937], [5.404, 7.838, 23.57], [0.153, 10.426, 22.465], [2.055, 1.437, 19.827], [7.153, 3.733, 23.996], [0.102, 0.001, 20.274], [0.153, 8.986, 23.994], [8.902, 1.339, 21.984], [9.322, 2.276, 18.168], [0.213, 3.958, 18.706], [7.066, 4.608, 16.174], [4.744, 6.235, 14.938], [7.05, 9.066, 17.677], [8.834, 6.398, 19.829], [8.903, 7.839, 23.571], [8.905, 6.59, 21.986], [3.655, 6.542, 23.942], [5.403, 2.587, 23.57], [5.402, 1.338, 21.984], [0.154, 1.292, 23.937], [0.135, 9.33, 18.329], [7.152, 8.984, 23.995], [10.249, 8.901, 16.397], [5.402, 6.586, 21.987], [3.362, 8.008, 19.655], [8.904, 2.587, 23.57], [1.903, 7.84, 23.574], [8.742, 10.148, 18.334], [5.172, 5.366, 18.184], [0.154, 5.178, 22.471], [5.405, 9.309, 22.178], [3.655, 5.176, 22.469], [7.155, 1.291, 23.941], [3.639, 9.448, 18.128], [7.154, 5.174, 22.468], [1.903, 6.59, 21.989], [1.904, 2.587, 23.566], [7.155, 10.425, 22.467], [3.654, 3.733, 23.994], [9.217, 4.596, 14.132], [4.517, 1.274, 14.983], [5.374, 6.912, 19.768], [8.461, 1.992, 15.665], [3.584, 0.119, 20.367], [1.747, 7.919, 17.541], [7.758, 9.427, 14.118], [6.235, 2.42, 16.182], [2.6, 1.825, 16.14], [9.271, 2.216, 13.086], [1.917, 2.941, 14.206], [0.158, 6.3, 13.273], [1.873, 5.243, 18.389], [3.663, 7.437, 13.749], [5.367, 4.81, 11.133], [1.764, 7.87, 14.738], [10.4, 3.656, 16.529], [7.439, 7.542, 16.295], [6.27, 10.286, 16.143], [2.6, 5.404, 13.059]]}, "structure_after_r2SCAN": {"cell_angstrom": [10.5, 10.5, 29.0], "elements": "Si O O O O Si Si O O O Si O Si O O Si Si O Si Si O O O O O O O Si O O Si O O O O O O O Si O Si Si O O Si O Si O O O O Si O O O O Si O O O Si O O Si O O Si O O Si Si Si O O O O Hf O O Hf Hf O O O O O Hf O O O O O Hf O O O Hf O O O O O O Hf O O Hf Hf Hf O O O O O Hf O O Hf Hf Hf O O Hf O O Hf O O O O Hf Hf O O Hf O Hf O Hf Hf O Hf Hf O O O Ce O O O Sr Ce Ce Sr O Sr O Ce Sr O O O O O", "tags": "11111010010010001101010101001101001111001001101010010010000111100101101111211121121112111212112221221111212212122111111222222121212211222212222211111111111111111111", "positions_angstrom": [[9.715, 2.043, 16.283], [9.346, 10.482, 12.035], [3.052, 8.715, 10.785], [-0.013, 6.369, 15.705], [0.64, 3.954, 12.024], [1.683, 9.349, 5.728], [9.196, 6.885, 9.443], [3.358, 4.165, 8.323], [4.925, 0.256, 5.485], [9.019, 8.012, 12.848], [9.61, 0.079, 5.912], [5.833, 0.377, 7.952], [3.482, 1.619, 11.216], [0.012, 7.313, 8.604], [5.95, 8.423, 5.156], [5.747, 9.278, 8.222], [7.939, 2.848, 9.706], [4.936, 1.124, 11.634], [7.364, 8.308, 6.0], [6.368, 1.708, 12.187], [2.105, 6.207, 7.571], [3.188, 3.125, 11.796], [8.967, 1.576, 5.734], [5.044, 9.075, 13.735], [4.511, 8.769, 7.276], [5.428, 8.677, 9.678], [7.072, 8.589, 7.583], [4.584, 9.181, 5.682], [7.46, 1.78, 10.883], [2.338, 0.536, 11.674], [1.116, 0.447, 8.033], [6.985, 0.819, 13.348], [8.209, 4.13, 6.424], [3.106, 8.949, 5.004], [0.445, 1.127, 15.812], [4.878, 7.121, 11.762], [6.942, 4.058, 9.712], [0.657, 8.722, 11.487], [8.014, 2.541, 6.656], [8.266, 6.064, 8.324], [0.795, 7.753, 15.862], [0.682, 6.831, 7.199], [0.907, 7.991, 6.121], [3.62, 9.372, 15.834], [9.476, 8.952, 11.629], [1.533, 2.036, 8.018], [4.911, 9.999, 15.035], [8.243, 2.182, 8.228], [1.425, 4.888, 9.761], [2.145, 10.183, 7.039], [6.48, 2.259, 6.248], [1.772, 9.712, 10.872], [10.131, 0.107, 7.469], [10.202, 5.732, 6.543], [6.268, 3.198, 12.778], [7.892, 6.78, 5.831], [8.597, 5.654, 6.775], [3.987, 2.076, 7.058], [8.492, 9.428, 5.592], [9.69, 5.805, 10.621], [2.153, 3.896, 12.821], [3.76, 6.44, 9.614], [9.545, 3.243, 10.177], [5.31, 1.259, 6.689], [0.48, 10.253, 5.034], [3.516, 1.838, 9.618], [3.064, 2.584, 8.256], [1.246, 10.29, 9.48], [8.785, 8.226, 10.257], [2.675, 5.5, 8.891], [4.311, 7.779, 10.427], [0.076, 4.428, 10.54], [4.053, 3.247, 16.523], [0.092, 2.374, 19.95], [1.764, 9.078, 21.983], [9.006, 5.051, 18.073], [8.868, 5.19, 15.836], [5.127, 7.609, 17.335], [8.762, 9.078, 21.982], [5.754, 5.933, 16.314], [1.719, 6.476, 19.64], [3.514, 8.752, 23.796], [-0.08, 7.534, 19.328], [5.448, 9.518, 18.693], [1.657, 10.306, 18.164], [1.759, 1.105, 21.782], [8.871, 0.972, 19.608], [6.332, 1.955, 18.08], [1.794, 2.581, 17.97], [5.263, 3.826, 21.982], [3.678, 2.464, 19.742], [8.764, 3.83, 21.985], [3.461, 3.915, 18.393], [7.06, 0.338, 20.204], [3.512, 1.059, 23.736], [0.012, 6.311, 23.746], [3.514, 10.191, 22.265], [7.005, 5.251, 20.196], [7.013, 6.31, 23.741], [1.764, 3.83, 21.98], [0.037, 5.105, 20.16], [7.377, 7.574, 19.1], [3.444, 5.235, 20.128], [5.205, 0.936, 19.467], [0.016, 3.5, 23.795], [3.927, 0.754, 17.679], [5.263, 7.605, 23.372], [0.012, 10.193, 22.266], [1.913, 1.247, 19.63], [7.012, 3.5, 23.797], [-0.056, -0.202, 20.051], [0.012, 8.753, 23.795], [8.761, 1.106, 21.785], [9.346, 1.982, 17.881], [0.087, 3.768, 18.476], [6.942, 4.314, 16.026], [4.652, 6.115, 14.749], [6.94, 8.766, 17.52], [8.708, 6.192, 19.667], [8.762, 7.606, 23.372], [8.764, 6.357, 21.788], [3.514, 6.31, 23.744], [5.262, 2.354, 23.371], [5.26, 1.105, 21.785], [0.012, 1.06, 23.738], [0.032, 9.158, 18.172], [7.011, 8.751, 23.796], [10.133, 8.873, 16.174], [5.261, 6.353, 21.788], [3.231, 7.766, 19.394], [8.763, 2.354, 23.371], [1.762, 7.607, 23.375], [8.602, 9.9, 18.148], [5.056, 5.145, 18.057], [0.013, 4.945, 22.272], [5.264, 9.076, 21.98], [3.514, 4.943, 22.27], [7.014, 1.059, 23.742], [3.498, 9.235, 17.877], [7.014, 4.942, 22.27], [1.762, 6.357, 21.791], [1.763, 2.355, 23.368], [7.014, 10.193, 22.268], [3.513, 3.501, 23.795], [8.985, 4.704, 14.012], [4.535, 1.08, 14.843], [5.259, 6.712, 19.601], [8.423, 1.744, 15.384], [3.436, -0.097, 20.144], [1.671, 7.889, 17.258], [8.369, 9.711, 14.333], [6.217, 2.215, 16.004], [2.584, 1.716, 15.913], [9.126, 2.384, 12.896], [1.995, 3.029, 14.152], [0.047, 6.303, 13.137], [1.748, 5.076, 18.196], [3.603, 7.453, 13.607], [5.411, 4.751, 11.303], [1.601, 7.91, 14.47], [10.19, 3.616, 16.309], [7.482, 7.031, 16.269], [6.306, 9.992, 15.935], [2.55, 5.458, 12.896]]}, "run_times": ["melt and quench of 2 cells with the learned potential PET-MAD, 64 runs (164 atoms): 2,319 to 6,924 s each on 4 vCPUs (AMD EPYC, Intel Xeon).", "r²SCAN relaxation, 128 runs (164 atoms): 512 to 8,379 s each on 16 vCPUs (AMD EPYC, Intel Xeon).", "HSE06 single point, 4 runs (164 atoms): 915 to 1,430 s each on 16 vCPUs (Intel Xeon)."]}